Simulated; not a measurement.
{"material": "amorphous Y₀.₉Ta₀.₁O₁.₆ on monolayer MoSe₂", "family": "amorphous insulators on monolayer channels", "design": {"channel": "MoSe2", "host": "Y", "guest": "Ta", "share": 0.1, "nitrogen": 0}, "what": "one cell of amorphous Y₀.₉Ta₀.₁O₁.₆", "formula": "Ta4Y34O61", "method": "Quenched from the melt with the learned potential PET-MAD, which also gave the vibrations, and relaxed with its cell in r²SCAN (our DFT code). The gap with vibrations is from one snapshot, so its difference from the gap at rest is noisy. A gap is at Γ. It passes over one filled level for every 20 anions, and up to as many empty ones that are spread over fewer than ten atoms. The optical permittivity is from r²SCAN in VASP.", "check_against_measurements": {"summary": "This method failed its check, against 20 barriers for holes by photoemission on MoS₂ and WS₂ of one or more layers. A change of insulator was 1.31 eV off (root mean square), where 0.5 was allowed and predicting no change gives 1.28. The values were 1.0 eV off, and the worst, one each of TiO₂ and ZnO, 2.5 eV. Three changes of channel on silica were 0.95 eV off, against 0.57. Six conduction edges by internal photoemission were from 0.4 eV too low to 1.4 eV too high. These figures are from before hydrogen was tethered to the anions in the melt. The channel's gap, which the barrier for electrons subtracts, is unchecked, as are the density, the permittivity and the bonds.", "properties": {}}, "caveats": ["By our own rule, a cell is partly crystallised if its cations' strongest Bragg peak is over half a perfect crystal's. Glassy ones have 0.15 to 0.4 of it, and some lie between.", "The hybrid's gaps of these glasses can miss those of real films by about 2 eV either way. Silica's is 9.9 eV against a measured 8.9 (Afanas'ev and Stesmans, 2000)."], "quench_ps": 13.8, "partly_crystallised": true, "density_g_cm3": 5.349, "optical_permittivity_zz": 3.794, "gap_ev": {"r2scan": 4.114, "hse06": 5.091, "dielectric_dependent_pbe0": 5.947, "dielectric_dependent_pbe0_with_vibrations": 5.75}, "cations": {"Ta": {"anions_around": 6.0, "median_bond_angstrom": 1.971}, "Y": {"anions_around": 6.147, "median_bond_angstrom": 2.291}}, "largest_force_left_ev_angstrom": 0.046, "structure_from_learned_potential": {"lattice_angstrom": [[11.368, 0.0, 0.0], [0.0, 11.368, 0.0], [0.0, 0.0, 11.368]], "sites_fractional": [["Ta", 0.2025, 0.4643, 0.904], ["Y", 0.9466, 0.5324, 0.2998], ["Ta", 0.8157, 0.2412, 0.359], ["Y", 0.6227, 0.2849, 0.628], ["Y", 0.7682, 0.6617, 0.0353], ["O", 0.1101, 0.852, 0.0738], ["O", 0.642, 0.6671, 0.6733], ["Y", 0.4093, 0.908, 0.2691], ["O", 0.7286, 0.8264, 0.1335], ["O", 0.2521, 0.316, 0.5983], ["O", 0.1014, 0.3225, 0.9074], ["O", 0.8612, 0.9939, 0.7761], ["O", 0.8567, 0.2794, 0.976], ["Y", 0.2588, 0.3484, 0.2249], ["O", 0.3657, 0.8332, 0.6743], ["O", 0.7723, 0.2335, 0.7468], ["O", 0.5212, 0.1302, 0.6097], ["O", 0.7286, 0.4939, 0.9328], ["Y", 0.5902, 0.5709, 0.8322], ["O", 0.8982, 0.5253, 0.117], ["Y", 0.5011, 0.7374, 0.5594], ["O", 0.9663, 0.2019, 0.4446], ["Ta", 0.1328, 0.8362, 0.2379], ["O", 0.2701, 0.4407, 0.0564], ["Y", 0.9321, 0.8315, 0.4555], ["O", 0.3094, 0.3714, 0.8214], ["Y", 0.2093, 0.2086, 0.7659], ["Y", 0.9055, 0.1236, 0.6269], ["O", 0.4967, 0.771, 0.1654], ["O", 0.3634, 0.5145, 0.2775], ["O", 0.2803, 0.7488, 0.2447], ["O", 0.2273, 0.9769, 0.2683], ["O", 0.6072, 0.6031, 0.4374], ["Y", 0.2923, 0.056, 0.0092], ["O", 0.8806, 0.4979, 0.6764], ["Y", 0.6243, 0.0078, 0.4638], ["Y", 0.7731, 0.5908, 0.5519], ["O", 0.3691, 0.8984, 0.931], ["O", 0.7676, 0.8988, 0.3823], ["O", 0.0889, 0.5487, 0.5338], ["Y", 0.001, 0.9187, 0.8937], ["O", 0.0226, 0.2611, 0.6838], ["O", 0.2328, 0.5715, 0.7611], ["O", 0.2774, 0.068, 0.626], ["Y", 0.8245, 0.9762, 0.198], ["Y", 0.7365, 0.8372, 0.7454], ["Y", 0.3682, 0.1903, 0.4927], ["O", 0.5256, 0.8428, 0.401], ["Y", 0.0862, 0.3519, 0.5077], ["O", 0.138, 0.7983, 0.4317], ["O", 0.1216, 0.0735, 0.9082], ["Y", 0.7488, 0.1175, 0.9033], ["O", 0.0548, 0.6827, 0.2369], ["O", 0.3572, 0.6112, 0.5291], ["O", 0.6807, 0.3174, 0.2731], ["O", 0.8902, 0.0333, 0.0205], ["O", 0.5397, 0.4287, 0.7182], ["Y", 0.0405, 0.6523, 0.0385], ["Y", 0.7399, 0.3855, 0.0878], ["Y", 0.1858, 0.9028, 0.5984], ["O", 0.879, 0.7443, 0.6244], ["O", 0.2188, 0.6387, 0.9859], ["O", 0.8484, 0.3983, 0.4092], ["O", 0.2131, 0.2328, 0.384], ["O", 0.6069, 0.9037, 0.6249], ["Y", 0.0887, 0.1138, 0.3131], ["Y", 0.0163, 0.1901, 0.0305], ["Y", 0.3736, 0.623, 0.1127], ["Y", 0.0322, 0.6282, 0.7015], ["O", 0.4503, 0.2879, 0.2232], ["O", 0.6376, 0.2047, 0.0614], ["O", 0.4499, 0.657, 0.9321], ["O", 0.3614, 0.1317, 0.8594], ["O", 0.1195, 0.4473, 0.323], ["O", 0.0137, 0.9801, 0.5552], ["O", 0.1185, 0.8121, 0.7601], ["O", 0.17, 0.1842, 0.1438], ["O", 0.647, 0.5577, 0.1787], ["Y", 0.659, 0.7321, 0.2973], ["Y", 0.2951, 0.7446, 0.8368], ["Ta", 0.5563, 0.1638, 0.202], ["Y", 0.547, 0.8543, 0.9984], ["O", 0.6979, 0.0996, 0.2814], ["O", 0.9159, 0.7502, 0.9391], ["O", 0.8413, 0.6661, 0.384], ["O", 0.4874, 0.3487, 0.492], ["O", 0.9941, 0.9338, 0.2834], ["O", 0.9127, 0.1878, 0.2263], ["Y", 0.363, 0.459, 0.6475], ["Y", 0.5386, 0.4538, 0.3341], ["O", 0.0361, 0.531, 0.8765], ["Y", 0.4528, 0.0039, 0.7424], ["O", 0.6146, 0.9837, 0.8647], ["Y", 0.9121, 0.3757, 0.8157], ["Y", 0.2219, 0.613, 0.3981], ["O", 0.4733, 0.0351, 0.1243], ["O", 0.4765, 0.0835, 0.3544], ["O", 0.7459, 0.1739, 0.4997], ["O", 0.6682, 0.7434, 0.8985]]}, "structure_after_r2scan": {"lattice_angstrom": [[11.351, 0.013, 0.199], [0.013, 11.382, -0.149], [0.199, -0.149, 11.354]], "sites_fractional": [["Ta", 0.205, 0.463, 0.9043], ["Y", 0.9478, 0.5306, 0.2951], ["Ta", 0.8154, 0.2442, 0.3604], ["Y", 0.6196, 0.2832, 0.6314], ["Y", 0.7676, 0.6602, 0.0309], ["O", 0.1061, 0.8496, 0.0716], ["O", 0.6411, 0.671, 0.6727], ["Y", 0.412, 0.9048, 0.268], ["O", 0.7453, 0.8174, 0.1428], ["O", 0.2487, 0.3163, 0.5997], ["O", 0.1027, 0.323, 0.9126], ["O", 0.8605, 0.9956, 0.777], ["O", 0.8551, 0.2783, 0.9765], ["Y", 0.2613, 0.3487, 0.2224], ["O", 0.3637, 0.8336, 0.6757], ["O", 0.7665, 0.2335, 0.7483], ["O", 0.5166, 0.1306, 0.6095], ["O", 0.7276, 0.4896, 0.9301], ["Y", 0.594, 0.5725, 0.8294], ["O", 0.8967, 0.5261, 0.1145], ["Y", 0.5017, 0.7368, 0.5595], ["O", 0.9652, 0.2049, 0.446], ["Ta", 0.1351, 0.8359, 0.2337], ["O", 0.2776, 0.4387, 0.0528], ["Y", 0.9343, 0.8309, 0.4563], ["O", 0.3116, 0.3697, 0.8165], ["Y", 0.2071, 0.2076, 0.7669], ["Y", 0.9032, 0.1259, 0.6262], ["O", 0.504, 0.7699, 0.1608], ["O", 0.3637, 0.5151, 0.2751], ["O", 0.2826, 0.7481, 0.2387], ["O", 0.2312, 0.978, 0.2544], ["O", 0.6107, 0.6022, 0.439], ["Y", 0.2867, 0.0578, 0.0122], ["O", 0.8772, 0.4999, 0.6812], ["Y", 0.6227, 0.0074, 0.464], ["Y", 0.7758, 0.5884, 0.5517], ["O", 0.3655, 0.8998, 0.9304], ["O", 0.7711, 0.8999, 0.3859], ["O", 0.0928, 0.5509, 0.5392], ["Y", 0.9967, 0.9192, 0.8924], ["O", 0.0201, 0.261, 0.6871], ["O", 0.2356, 0.5709, 0.7632], ["O", 0.2759, 0.067, 0.6252], ["Y", 0.8304, 0.9728, 0.2014], ["Y", 0.7338, 0.8408, 0.7434], ["Y", 0.3663, 0.1906, 0.492], ["O", 0.5249, 0.8413, 0.4009], ["Y", 0.0865, 0.354, 0.5105], ["O", 0.1423, 0.8019, 0.4288], ["O", 0.1195, 0.0721, 0.9096], ["Y", 0.7472, 0.1176, 0.9044], ["O", 0.0552, 0.6833, 0.2366], ["O", 0.3593, 0.6095, 0.5236], ["O", 0.6814, 0.3173, 0.277], ["O", 0.8862, 0.034, 0.022], ["O", 0.539, 0.4349, 0.7143], ["Y", 0.0381, 0.6541, 0.0372], ["Y", 0.7334, 0.387, 0.0891], ["Y", 0.1848, 0.9022, 0.5997], ["O", 0.8801, 0.7441, 0.6245], ["O", 0.2192, 0.6348, 0.9881], ["O", 0.8471, 0.4018, 0.4111], ["O", 0.2145, 0.2355, 0.3831], ["O", 0.6059, 0.9047, 0.6237], ["Y", 0.0917, 0.1159, 0.3114], ["Y", 0.0127, 0.1917, 0.0327], ["Y", 0.3769, 0.6203, 0.1104], ["Y", 0.0278, 0.6306, 0.708], ["O", 0.4502, 0.2846, 0.2307], ["O", 0.635, 0.2063, 0.0622], ["O", 0.4503, 0.6631, 0.9276], ["O", 0.3569, 0.1327, 0.8612], ["O", 0.1194, 0.448, 0.3229], ["O", 0.014, 0.9799, 0.5581], ["O", 0.1178, 0.811, 0.7605], ["O", 0.169, 0.1868, 0.142], ["O", 0.6438, 0.5541, 0.1782], ["Y", 0.6639, 0.7294, 0.2996], ["Y", 0.2916, 0.7453, 0.8377], ["Ta", 0.5573, 0.1605, 0.2048], ["Y", 0.5398, 0.8548, 0.9928], ["O", 0.6986, 0.0984, 0.2796], ["O", 0.9186, 0.7459, 0.9313], ["O", 0.8437, 0.6653, 0.3852], ["O", 0.4856, 0.3476, 0.4945], ["O", 0.9987, 0.9359, 0.2869], ["O", 0.9162, 0.1893, 0.2277], ["Y", 0.3631, 0.4596, 0.6433], ["Y", 0.5351, 0.4549, 0.3389], ["O", 0.0379, 0.5287, 0.8767], ["Y", 0.4507, 0.0037, 0.7425], ["O", 0.6127, 0.983, 0.8624], ["Y", 0.9083, 0.378, 0.8187], ["Y", 0.2219, 0.6142, 0.3977], ["O", 0.4781, 0.031, 0.1238], ["O", 0.4764, 0.08, 0.3549], ["O", 0.7433, 0.1753, 0.4992], ["O", 0.672, 0.7447, 0.8987]]}, "run_times": ["r²SCAN and HSE06 on the channel in our DFT code, 2 runs (3 to 12 atoms): 10 to 58 s each on 16 vCPUs (AMD EPYC).", "melt, quench and vibrations of the glass with PET-MAD, 6 runs (99 atoms): 1,136 to 1,350 s each on 4 vCPUs (AMD EPYC, Intel Xeon).", "r²SCAN relaxation of the glass in our DFT code, 6 runs (99 atoms): 85 to 481 s each on 16 vCPUs (AMD EPYC, Intel Xeon).", "levels of the glass in our DFT code, once with HSE06 and twice with dielectric-dependent PBE0, 6 runs (99 atoms): 173 to 335 s each on 16 vCPUs (AMD EPYC).", "melt and quench of the film with PET-MAD, 16 runs (126 atoms): 772 to 1,404 s each on 4 vCPUs (AMD EPYC, Intel Xeon).", "relaxation of the sheet on the film with PET-MAD and D3, 16 runs (162 atoms): 324 to 1,175 s each on 4 vCPUs (AMD EPYC, Intel Xeon).", "r²SCAN+rVV10 relaxation of the stack in our DFT code, 16 runs (162 atoms): 83 to 150 s each on 16 vCPUs (AMD EPYC)."]}